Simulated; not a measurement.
{"series": "Se replaced by O (3/4 for each (1×1) cell), on bare (0001) faces of the class: layered", "what_changes": "the material, and with it the slab's cell and thickness", "about": "These values are gathered from the members' own records, and the series may have further members that aren't given here. A pair of members is compared in the methods that have both. The methods disagree on it if two put it in opposite orders, each by more than any stated margin, and it's otherwise too close to tell if one is within that margin. Signs are counted likewise. A percentage is null where the mean size is within the margin. Agreement between methods doesn't show that they're right.", "quantities": [{"quantity": "the mean energy of Se(surface) + H₂O(g) → O(surface) + H₂Se(g), in eV", "methods_and_checks": ["r²SCAN+rVV10, on the lowest structures that a search on learned potentials and DFT's relaxations found. A mean or a change counts from the starting surface. RPBE, rev-vdW-DF2 and HSE06 are single points on the r²SCAN+rVV10 structures and lattice, and of those only rev-vdW-DF2 has dispersion. The cell keeps the untreated lattice, so a modified layer can be strained. Energies have no zero-point, thermal or spin–orbit terms, and none is a barrier. These values haven't been checked against measurements."], "members": [{"member": "a monolayer of MoSe₂, at 7.9 per nm²", "note": "The added atoms lie on the surface, and break none of its back bonds.", "r²SCAN+rVV10": 1.92, "RPBE": 1.59, "rev-vdW-DF2": 1.8, "HSE06": 2.21}, {"member": "a monolayer of WSe₂, at 8.0 per nm²", "note": "The added atoms lie on the surface, and break none of its back bonds.", "r²SCAN+rVV10": 1.74, "RPBE": 1.4, "rev-vdW-DF2": 1.61, "HSE06": 1.98}], "agreement": {"margin": 0.03, "all methods": {"on_each_member's_sign": {"agree": 2, "disagree": 0}, "on_each_pair's_order": {"agree": 1, "disagree": 0}}, "RPBE against r²SCAN+rVV10": {"on_each_member's_sign": {"agree": 2, "disagree": 0}, "on_each_pair's_order": {"agree": 1, "disagree": 0}, "mean_difference": -0.335, "mean_absolute_difference_as_percent_of_the_mean_size": 18.3, "mean_absolute_difference_in_changes_between_members_as_percent_of_their_mean_size": 5.6}, "rev-vdW-DF2 against r²SCAN+rVV10": {"on_each_member's_sign": {"agree": 2, "disagree": 0}, "on_each_pair's_order": {"agree": 1, "disagree": 0}, "mean_difference": -0.125, "mean_absolute_difference_as_percent_of_the_mean_size": 6.8, "mean_absolute_difference_in_changes_between_members_as_percent_of_their_mean_size": 5.6}, "HSE06 against r²SCAN+rVV10": {"on_each_member's_sign": {"agree": 2, "disagree": 0}, "on_each_pair's_order": {"agree": 1, "disagree": 0}, "mean_difference": 0.265, "mean_absolute_difference_as_percent_of_the_mean_size": 14.5, "mean_absolute_difference_in_changes_between_members_as_percent_of_their_mean_size": 27.8}}}, {"quantity": "the rise of the vacuum level over the slab's inside, in eV", "methods_and_checks": ["r²SCAN+rVV10, on the lowest structures that a search on learned potentials and DFT's relaxations found. A mean or a change counts from the starting surface. RPBE, rev-vdW-DF2 and HSE06 are single points on the r²SCAN+rVV10 structures and lattice, and of those only rev-vdW-DF2 has dispersion. The cell keeps the untreated lattice, so a modified layer can be strained. Energies have no zero-point, thermal or spin–orbit terms, and none is a barrier. These values haven't been checked against measurements."], "members": [{"member": "a monolayer of MoSe₂, at 7.9 per nm²", "r²SCAN+rVV10": 1.25, "RPBE": 1.21, "rev-vdW-DF2": 1.22, "HSE06": 1.36}, {"member": "a monolayer of WSe₂, at 8.0 per nm²", "r²SCAN+rVV10": 1.16, "RPBE": 1.12, "rev-vdW-DF2": 1.14, "HSE06": 1.25}], "agreement": {"margin": 0.03, "all methods": {"on_each_member's_sign": {"agree": 2, "disagree": 0}, "on_each_pair's_order": {"agree": 1, "disagree": 0}}, "RPBE against r²SCAN+rVV10": {"on_each_member's_sign": {"agree": 2, "disagree": 0}, "on_each_pair's_order": {"agree": 1, "disagree": 0}, "mean_difference": -0.04, "mean_absolute_difference_as_percent_of_the_mean_size": 3.3, "mean_absolute_difference_in_changes_between_members_as_percent_of_their_mean_size": 0.0}, "rev-vdW-DF2 against r²SCAN+rVV10": {"on_each_member's_sign": {"agree": 2, "disagree": 0}, "on_each_pair's_order": {"agree": 1, "disagree": 0}, "mean_difference": -0.025, "mean_absolute_difference_as_percent_of_the_mean_size": 2.1, "mean_absolute_difference_in_changes_between_members_as_percent_of_their_mean_size": 11.1}, "HSE06 against r²SCAN+rVV10": {"on_each_member's_sign": {"agree": 2, "disagree": 0}, "on_each_pair's_order": {"agree": 1, "disagree": 0}, "mean_difference": 0.1, "mean_absolute_difference_as_percent_of_the_mean_size": 8.3, "mean_absolute_difference_in_changes_between_members_as_percent_of_their_mean_size": 22.2}}}]}